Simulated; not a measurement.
{"formula": "ScAu", "space_group": "Pm-3m", "property": "the formation energy and the cohesive energy", "method": {"name": "the RPA on formation and cohesion, starting from the crystal as relaxed in r²SCAN", "program": "VASP 6.6.1", "as_run": ["VASP calculated the energy by the RPA, with exact exchange, on r²SCAN's orbitals, for the structure that r²SCAN relaxed, and moved no atom."], "by_quantity": ["formation energy, cohesive energy: RPA"], "in_general": "Exact exchange plus correlation in the random-phase approximation (RPA), on r²SCAN's orbitals, for the relaxed crystal, its elements and most free atoms, without vibrations. It takes metals and magnets. In our tests it missed 41 measured formation enthalpies by 0.05 eV per atom on average, and r²SCAN by 0.07. Twelve light insulators' cohesive energies were 0.1 to 0.4 eV per atom below the measurements in Goldzak et al. (2022). VASP gives the exchange and correlation energies. In a second check, our DFT code repeats them for the crystal and most elements, but no free atom. Our own scripts combine and extrapolate runs with several cutoffs, k-meshes, boxes and frozen cores.", "caveats": ["The error is judged from the changes with the k-mesh and from tests against a second program. The cohesive energy's error also has an allowance for the free atoms, which is largest, and partly a guess, for an open d shell. Both errors leave out the RPA's own error.", "The RPA's orbitals, r²SCAN's and not PBEsol's, were chosen here partly because they matched measured energies and volumes slightly better, in tests that may have included this crystal."]}, "notes": ["VASP calculated the energy by the RPA, with exact exchange, on r²SCAN's orbitals, for the structure that r²SCAN relaxed, and moved no atom.", "The error is judged from the changes with the k-mesh and from tests against a second program. The cohesive energy's error also has an allowance for the free atoms, which is largest, and partly a guess, for an open d shell. Both errors leave out the RPA's own error. Between two forms of one formula the elements cancel, which usually leaves an error of 0.01 to 0.025 eV per atom. The calculations went as far as 216 k-points for ScAu, with reduced cutoffs on the finest mesh."], "values": {"formation_energy_by_the_RPA_in_eV_per_atom": -0.79, "cohesive_energy_by_the_RPA_in_eV_per_atom": 4.4}, "structure": {"cell": {"a": 3.384}, "sites": [["Sc", "1a", 0, 0, 0], ["Au", "1b", 0.5, 0.5, 0.5]], "relaxed_in": "r²SCAN", "starting_structure": "a measured one from the Crystallography Open Database"}, "notes_on_the_results": {"notes": ["Formation energy by the RPA: −0.79 ± 0.03 eV per atom, from hcp Sc (space group P6_3/mmc) and fcc Au (space group Fm-3m), whose energies were found beforehand. Solid Sc and Au are as r²SCAN+rVV10 relaxed them.", "r²SCAN itself gives a formation energy of −0.856 eV per atom. From the RPA's forms of the elements, without the false moments that it gives metallic Sc, it would give about −0.88.", "Cohesive energy by the RPA: 4.40 ± 0.15 eV per atom, from free atoms, without zero-point motion. For comparison, it gives 3.9 ± 0.3 for hcp Sc and 3.29 for fcc Au, in eV per atom.", "r²SCAN itself gives a cohesive energy of 4.58 eV per atom."], "on_the_method": {"uncertainty_of_the_calculation": {"formation energy": "0.03 eV per atom", "cohesive energy": "0.15 eV per atom"}}}, "run_times": {"this_calculation": ["Choice of k-meshes: 1 s on 4 vCPUs (AMD EPYC).", "VASP, r²SCAN ground state (2 atoms, 18×18×18 k-mesh): 53 s on 16 vCPUs (AMD EPYC).", "VASP, RPA@r²SCAN total energy with its ground state (2 atoms, 4×4×4 k-mesh, 460 eV cutoff, all bands, 307 eV response cutoff): 11 min on 16 vCPUs (AMD EPYC).", "VASP, RPA@r²SCAN total energy at reduced cutoffs with its ground state, 3 runs (2 atoms, 380 eV cutoff, bands to 194 eV, 132 eV response cutoff): from 56 s (4×4×4 k-mesh) to 4.4 min (6×6×6 k-mesh) on 16 vCPUs, summing to 6.6 min.", "Together these used 5.0 vCPU-hours."]}}